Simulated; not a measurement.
{"series": "recombinative desorption, as the reaction changes (crystal: GaN; face: (11-20); cover of the other sites: none; site: two bonded surface atoms)", "what_changes": "the reaction", "about": "These values are gathered from the members' own records, and the series may have further members that aren't given here. A pair of members is compared in the methods that have both. The methods disagree on it if two put it in opposite orders, each by more than any stated margin, and it's otherwise too close to tell if one is within that margin. Signs are counted likewise. A percentage is null where the mean size is within the margin. Agreement between methods doesn't show that they're right.", "quantities": [{"quantity": "the barrier from the lowest earlier minimum on the surface to the saddle, in eV", "methods_and_checks": ["Plane-wave PAW DFT on slabs in the DFT code, with no zero-point terms. A learned potential proposed the structures, r²SCAN+rVV10 converged them, and any other method is a single point on those. This sort of step missed our check against measurements. Against 6 measured barriers to the desorption of H₂ from Si, Ge and diamond, and of HCl and HBr from Ge, with zero-point terms added and the lowest of our mechanisms for each, r²SCAN+rVV10 was off by 0.33 eV on average (15% of their mean size), and too high in 4. On the same structures the error was 0.34 eV (15%) in HSE06-D3(BJ), 0.43 eV (19%) in rev-vdW-DF2, 0.49 eV (21%) in RPBE. Of 8 differences over 0.3 eV between those cases, r²SCAN+rVV10 had the right sign in 8, and was off by 0.63 eV (39%) on average. Most of the references rest on desorption peaks with an assumed prefactor, and are uncertain by about 15%. The largest misses, on diamond, are each for one mechanism. RPBE has no dispersion term, so can put a state that dispersion binds, as it does a large adsorbed molecule, far too high. The methods' agreement is therefore also counted without it."], "members": [{"member": "CH₃* + H* → CH₄(g), at two bonded surface atoms (Ga–CH₃ and N–H)", "r²SCAN+rVV10": 2.07, "HSE06-D3(BJ)": 2.13, "rev-vdW-DF2": 2.03, "RPBE": 2.04, "ωB97M-V": 2.28}, {"member": "Cl* + H* → HCl(g), at two bonded surface atoms (Ga–Cl and N–H)", "note": "Only a part of the step has a saddle."}, {"member": "C₂H₅* + H* → C₂H₆(g), at two bonded surface atoms (Ga–C₂H₅ and N–H)", "r²SCAN+rVV10": 2.06, "HSE06-D3(BJ)": 2.11, "rev-vdW-DF2": 2.02, "RPBE": 1.97, "ωB97M-V": 2.27}, {"member": "H* + H* → H₂(g), at two bonded surface atoms (Ga–H and N–H)", "r²SCAN+rVV10": 2.09, "HSE06-D3(BJ)": 2.14, "rev-vdW-DF2": 2.04, "RPBE": 2.04, "ωB97M-V": 2.3}], "agreement": {"margin": 0.03, "all methods but RPBE": {"on_each_member's_sign": {"agree": 3, "disagree": 0}, "on_each_pair's_order": {"agree": 0, "disagree": 0, "too_close_to_tell": 3}}, "all methods": {"on_each_member's_sign": {"agree": 3, "disagree": 0}, "on_each_pair's_order": {"agree": 0, "disagree": 0, "too_close_to_tell": 3}}, "HSE06-D3(BJ) against r²SCAN+rVV10": {"on_each_member's_sign": {"agree": 3, "disagree": 0}, "on_each_pair's_order": {"agree": 0, "disagree": 0, "too_close_to_tell": 3}, "mean_difference": 0.0533, "mean_absolute_difference_as_percent_of_the_mean_size": 2.6, "mean_absolute_difference_in_changes_between_members_as_percent_of_their_mean_size": null}, "rev-vdW-DF2 against r²SCAN+rVV10": {"on_each_member's_sign": {"agree": 3, "disagree": 0}, "on_each_pair's_order": {"agree": 0, "disagree": 0, "too_close_to_tell": 3}, "mean_difference": -0.0433, "mean_absolute_difference_as_percent_of_the_mean_size": 2.1, "mean_absolute_difference_in_changes_between_members_as_percent_of_their_mean_size": null}, "ωB97M-V against r²SCAN+rVV10": {"on_each_member's_sign": {"agree": 3, "disagree": 0}, "on_each_pair's_order": {"agree": 0, "disagree": 0, "too_close_to_tell": 3}, "mean_difference": 0.21, "mean_absolute_difference_as_percent_of_the_mean_size": 10.1, "mean_absolute_difference_in_changes_between_members_as_percent_of_their_mean_size": null}, "RPBE against r²SCAN+rVV10": {"on_each_member's_sign": {"agree": 3, "disagree": 0}, "on_each_pair's_order": {"agree": 0, "disagree": 0, "too_close_to_tell": 3}, "mean_difference": -0.0567, "mean_absolute_difference_as_percent_of_the_mean_size": 2.7, "mean_absolute_difference_in_changes_between_members_as_percent_of_their_mean_size": null}}}, {"quantity": "the largest rise on the whole way from the reactants to the products, any desorption included, in eV", "methods_and_checks": ["Plane-wave PAW DFT on slabs in the DFT code, with no zero-point terms. A learned potential proposed the structures, r²SCAN+rVV10 converged them, and any other method is a single point on those. This sort of step missed our check against measurements. Against 6 measured barriers to the desorption of H₂ from Si, Ge and diamond, and of HCl and HBr from Ge, with zero-point terms added and the lowest of our mechanisms for each, r²SCAN+rVV10 was off by 0.33 eV on average (15% of their mean size), and too high in 4. On the same structures the error was 0.34 eV (15%) in HSE06-D3(BJ), 0.43 eV (19%) in rev-vdW-DF2, 0.49 eV (21%) in RPBE. Of 8 differences over 0.3 eV between those cases, r²SCAN+rVV10 had the right sign in 8, and was off by 0.63 eV (39%) on average. Most of the references rest on desorption peaks with an assumed prefactor, and are uncertain by about 15%. The largest misses, on diamond, are each for one mechanism. RPBE has no dispersion term, so can put a state that dispersion binds, as it does a large adsorbed molecule, far too high. The methods' agreement is therefore also counted without it."], "members": [{"member": "CH₃* + H* → CH₄(g), at two bonded surface atoms (Ga–CH₃ and N–H)", "r²SCAN+rVV10": 2.07, "HSE06-D3(BJ)": 2.13, "rev-vdW-DF2": 2.03, "RPBE": 2.04, "ωB97M-V": 2.28}, {"member": "Cl* + H* → HCl(g), at two bonded surface atoms (Ga–Cl and N–H)", "note": "Other bonds changed too, so its value isn't this step's."}, {"member": "C₂H₅* + H* → C₂H₆(g), at two bonded surface atoms (Ga–C₂H₅ and N–H)", "r²SCAN+rVV10": 2.06, "HSE06-D3(BJ)": 2.11, "rev-vdW-DF2": 2.02, "RPBE": 1.97, "ωB97M-V": 2.27}, {"member": "H* + H* → H₂(g), at two bonded surface atoms (Ga–H and N–H)", "r²SCAN+rVV10": 2.09, "HSE06-D3(BJ)": 2.14, "rev-vdW-DF2": 2.04, "RPBE": 2.04, "ωB97M-V": 2.3}], "agreement": {"margin": 0.03, "all methods but RPBE": {"on_each_member's_sign": {"agree": 3, "disagree": 0}, "on_each_pair's_order": {"agree": 0, "disagree": 0, "too_close_to_tell": 3}}, "all methods": {"on_each_member's_sign": {"agree": 3, "disagree": 0}, "on_each_pair's_order": {"agree": 0, "disagree": 0, "too_close_to_tell": 3}}, "HSE06-D3(BJ) against r²SCAN+rVV10": {"on_each_member's_sign": {"agree": 3, "disagree": 0}, "on_each_pair's_order": {"agree": 0, "disagree": 0, "too_close_to_tell": 3}, "mean_difference": 0.0533, "mean_absolute_difference_as_percent_of_the_mean_size": 2.6, "mean_absolute_difference_in_changes_between_members_as_percent_of_their_mean_size": null}, "rev-vdW-DF2 against r²SCAN+rVV10": {"on_each_member's_sign": {"agree": 3, "disagree": 0}, "on_each_pair's_order": {"agree": 0, "disagree": 0, "too_close_to_tell": 3}, "mean_difference": -0.0433, "mean_absolute_difference_as_percent_of_the_mean_size": 2.1, "mean_absolute_difference_in_changes_between_members_as_percent_of_their_mean_size": null}, "ωB97M-V against r²SCAN+rVV10": {"on_each_member's_sign": {"agree": 3, "disagree": 0}, "on_each_pair's_order": {"agree": 0, "disagree": 0, "too_close_to_tell": 3}, "mean_difference": 0.21, "mean_absolute_difference_as_percent_of_the_mean_size": 10.1, "mean_absolute_difference_in_changes_between_members_as_percent_of_their_mean_size": null}, "RPBE against r²SCAN+rVV10": {"on_each_member's_sign": {"agree": 3, "disagree": 0}, "on_each_pair's_order": {"agree": 0, "disagree": 0, "too_close_to_tell": 3}, "mean_difference": -0.0567, "mean_absolute_difference_as_percent_of_the_mean_size": 2.7, "mean_absolute_difference_in_changes_between_members_as_percent_of_their_mean_size": null}}}, {"quantity": "the reaction energy, in eV", "methods_and_checks": ["Plane-wave PAW DFT on slabs in the DFT code, with no zero-point terms. A learned potential proposed the structures, r²SCAN+rVV10 converged them, and any other method is a single point on those. This sort of step missed our check against measurements. Against 6 measured barriers to the desorption of H₂ from Si, Ge and diamond, and of HCl and HBr from Ge, with zero-point terms added and the lowest of our mechanisms for each, r²SCAN+rVV10 was off by 0.33 eV on average (15% of their mean size), and too high in 4. On the same structures the error was 0.34 eV (15%) in HSE06-D3(BJ), 0.43 eV (19%) in rev-vdW-DF2, 0.49 eV (21%) in RPBE. Of 8 differences over 0.3 eV between those cases, r²SCAN+rVV10 had the right sign in 8, and was off by 0.63 eV (39%) on average. Most of the references rest on desorption peaks with an assumed prefactor, and are uncertain by about 15%. The largest misses, on diamond, are each for one mechanism. RPBE has no dispersion term, so can put a state that dispersion binds, as it does a large adsorbed molecule, far too high. The methods' agreement is therefore also counted without it."], "members": [{"member": "CH₃* + H* → CH₄(g), at two bonded surface atoms (Ga–CH₃ and N–H)", "r²SCAN+rVV10": 0.92, "HSE06-D3(BJ)": 0.99, "rev-vdW-DF2": 0.79, "RPBE": 0.35, "ωB97M-V": 0.99}, {"member": "Cl* + H* → HCl(g), at two bonded surface atoms (Ga–Cl and N–H)", "note": "Its own record lists a doubt.", "r²SCAN+rVV10": 2.43, "HSE06-D3(BJ)": 2.49, "rev-vdW-DF2": 2.17, "RPBE": 1.76, "ωB97M-V": 2.45}, {"member": "C₂H₅* + H* → C₂H₆(g), at two bonded surface atoms (Ga–C₂H₅ and N–H)", "r²SCAN+rVV10": 0.95, "HSE06-D3(BJ)": 1.02, "rev-vdW-DF2": 0.81, "RPBE": 0.21, "ωB97M-V": 1.02}, {"member": "H* + H* → H₂(g), at two bonded surface atoms (Ga–H and N–H)", "r²SCAN+rVV10": 1.23, "HSE06-D3(BJ)": 1.29, "rev-vdW-DF2": 1.07, "RPBE": 0.87, "ωB97M-V": 1.29}], "agreement": {"margin": 0.03, "all methods but RPBE": {"on_each_member's_sign": {"agree": 4, "disagree": 0}, "on_each_pair's_order": {"agree": 5, "disagree": 0, "too_close_to_tell": 1}}, "all methods": {"on_each_member's_sign": {"agree": 4, "disagree": 0}, "on_each_pair's_order": {"agree": 5, "disagree": 0, "too_close_to_tell": 1}}, "HSE06-D3(BJ) against r²SCAN+rVV10": {"on_each_member's_sign": {"agree": 4, "disagree": 0}, "on_each_pair's_order": {"agree": 5, "disagree": 0, "too_close_to_tell": 1}, "mean_difference": 0.065, "mean_absolute_difference_as_percent_of_the_mean_size": 4.7, "mean_absolute_difference_in_changes_between_members_as_percent_of_their_mean_size": 0.8}, "rev-vdW-DF2 against r²SCAN+rVV10": {"on_each_member's_sign": {"agree": 4, "disagree": 0}, "on_each_pair's_order": {"agree": 5, "disagree": 0, "too_close_to_tell": 1}, "mean_difference": -0.173, "mean_absolute_difference_as_percent_of_the_mean_size": 12.5, "mean_absolute_difference_in_changes_between_members_as_percent_of_their_mean_size": 8.5}, "ωB97M-V against r²SCAN+rVV10": {"on_each_member's_sign": {"agree": 4, "disagree": 0}, "on_each_pair's_order": {"agree": 5, "disagree": 0, "too_close_to_tell": 1}, "mean_difference": 0.055, "mean_absolute_difference_as_percent_of_the_mean_size": 4.0, "mean_absolute_difference_in_changes_between_members_as_percent_of_their_mean_size": 3.3}, "RPBE against r²SCAN+rVV10": {"on_each_member's_sign": {"agree": 4, "disagree": 0}, "on_each_pair's_order": {"agree": 5, "disagree": 0, "too_close_to_tell": 1}, "mean_difference": -0.585, "mean_absolute_difference_as_percent_of_the_mean_size": 42.3, "mean_absolute_difference_in_changes_between_members_as_percent_of_their_mean_size": 25.8}}}]}